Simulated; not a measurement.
{"formula": "PtGeS3", "space_group": "C2/m", "property": "Seebeck coefficient against doping and temperature", "of": {"carriers": "electrons"}, "method": {"name": "Boltzmann equation at a constant relaxation time, on HSE06's bands with spin–orbit coupling, as our own script fitted them to its levels and r²SCAN's", "program": "The DFT code and BoltzTraP2 26.3.1", "known_error": "In our only tests with gaps over 1 eV in r²SCAN, on three oxides and TiCoSb, whose gaps reach 2.2 eV, it fell short of all 14 measured coefficients, typically by a third. Our checks add no k-points between the lines that a note describes, so a value can occasionally be off by several times what they show, above all where many bands cross near an edge, as in a supercell."}, "notes": ["Each mass is that of one parabolic band with as many electrons and the same conductivity or Seebeck coefficient.", "The values without an axis are for grains of all orientations side by side. In so low a symmetry the axes are the conductivity's principal ones, which are found anew at each doping and temperature.", "While one sign of carrier conducts, the coefficient depends on how the relaxation time changes with energy, and not on its length. The second set of values has scattering in proportion to the density of states, which in doped crystals missed measurements by more, nearly always falling short, and sometimes had the wrong sign.", "Doping only moves the Fermi level in the static crystal's bands, which is crude at 10²¹ per cm³. Phonon drag and polarons are left out, and whether the crystal can be so doped or so heated isn't calculated.", "The remaining notes are on the crystal's structure and ground state.", "The gap in r²SCAN+rVV10 is typically 20 to 30% too narrow, by our tests."], "structure": {"cell": {"a": 14.324, "b": 3.479, "c": 9.167, "beta": 109.06}, "sites": [["Pt", "4i", 0.1182, 0, 0.4786], ["Ge", "4i", 0.4184, 0, 0.1928], ["S", "4i", 0.1265, 0, 0.9674], ["S", "4i", 0.3242, 0, 0.3469], ["S", "4i", 0.4164, 0, 0.6994]], "relaxed_in": "r²SCAN+rVV10", "starting_structure": "a calculated one from the Alexandria database"}, "values": {"net_doping_per_cm3": [1e+18, 1e+19, 1e+20, 1e+21], "seebeck_coefficient_microvolt_per_K": {"300 K": [-369, -181, -54, null], "600 K": [-460, -266, -108, null], "900 K": [-528, -333, -166, -107]}, "seebeck_coefficient_with_scattering_by_density_of_states_microvolt_per_K": {"300 K": [-323, -140, -25, null], "600 K": [-406, -213, -54, null], "900 K": [-456, -261, -85, 18]}, "seebeck_coefficient_by_axis_microvolt_per_K": {"best conducting": {"300 K": [-368, -180, -54, null], "600 K": [-460, -266, -108, null], "900 K": [-526, -331, -163, -123]}, "second": {"300 K": [-365, -178, -51, null], "600 K": [-452, -258, -116, null], "900 K": [-526, -337, -195, -101]}, "third": {"300 K": [-374, -187, -57, null], "600 K": [-471, -277, -100, null], "900 K": [-532, -330, -136, null]}}, "conductivity_over_relaxation_time_1e18_per_ohm_m_s": {"300 K": [0.074, 0.73, 6.3, null], "600 K": [0.069, 0.68, 6.0, null], "900 K": [0.063, 0.62, 5.6, 39]}, "conductivity_over_relaxation_time_by_axis_1e18_per_ohm_m_s": {"best conducting": {"300 K": [0.095, 0.94, 8.1, null], "600 K": [0.088, 0.87, 7.7, null], "900 K": [0.08, 0.79, 7.2, 54]}, "second": {"300 K": [0.072, 0.7, 5.6, null], "600 K": [0.064, 0.63, 5.4, null], "900 K": [0.056, 0.55, 5.3, 46]}, "third": {"300 K": [0.054, 0.54, 5.2, null], "600 K": [0.054, 0.53, 4.9, null], "900 K": [0.052, 0.51, 4.3, null]}}, "undoped_seebeck_coefficient_microvolt_per_K": {"900 K": -670}, "undoped_seebeck_coefficient_with_scattering_by_density_of_states_microvolt_per_K": {"900 K": -1055}, "undoped_seebeck_coefficient_by_axis_microvolt_per_K": {"best conducting": {"900 K": -719}, "second": {"900 K": null}, "third": {"900 K": null}}, "undoped_conductivity_over_relaxation_time_1e18_per_ohm_m_s": {"900 K": 1.8e-05}, "undoped_conductivity_over_relaxation_time_by_axis_1e18_per_ohm_m_s": {"best conducting": {"900 K": 2.3e-05}, "second": {"900 K": 1.6e-05}, "third": {"900 K": 1.6e-05}}, "undoped_carriers_of_each_sign_per_cm3": {"900 K": 230000000000000.0}, "fermi_level_above_the_conduction_band_bottom_eV": {"300 K": [-0.04, 0.03, 0.19, null], "600 K": [-0.15, -0.02, 0.17, null], "900 K": [-0.28, -0.09, 0.14, 0.49]}, "conductivity_mass_in_electron_masses": {"300 K": [0.38, 0.39, 0.45, null], "600 K": [0.41, 0.42, 0.47, null], "900 K": [0.45, 0.46, 0.5, 0.73]}, "seebeck_mass_in_electron_masses": {"300 K": [0.38, 0.38, 0.39, null], "600 K": [0.39, 0.39, 0.42, null], "900 K": [0.43, 0.44, 0.51, 1.3]}, "highest_power_factor_over_relaxation_time_1e10_W_per_m_K2_s": {"300 K": 8.2, "600 K": 25, "900 K": 44}, "doping_at_that_power_factor_per_cm3": {"300 K": 8e+20, "600 K": 9e+20, "900 K": 1e+21}, "seebeck_coefficient_at_that_power_factor_microvolt_per_K": {"300 K": -50, "600 K": -82, "900 K": -107}, "with_a_coefficient_of_at_least_100_microvolt_per_K": {"highest_power_factor_over_relaxation_time_1e10_W_per_m_K2_s": {"300 K": 2.5, "600 K": 7.0}, "doping_at_that_power_factor_per_cm3": {"300 K": 2e+19, "600 K": 1e+20}, "seebeck_coefficient_at_that_power_factor_microvolt_per_K": {"300 K": -138, "600 K": -101}}, "gap_of_these_bands_eV": 2.0}, "ground_state": {"method": "r²SCAN+rVV10", "program": "dft", "energy_above_hull_meV_per_atom": 52, "magnetic_order": "none"}, "notes_on_the_results": {"notes": ["The bands are r²SCAN's, corrected by a fit to HSE06's own levels at 41 k-points. Near the edges the fit misses a point that is left out of it by about 4 meV, on average.", "The bands have a gap of 2.00 eV, against a gap of 1.31 eV in r²SCAN with spin–orbit coupling.", "Within 0.3 eV of their bottom, the conduction bands have minima at the zone-boundary point k = (0, 0, 0.5) (one valley). Here k is in the reciprocal axes of the conventional cell. Valleys with a barrier of under 15 meV between them count as one. Where two bands cross, the interpolation can make the crossing look like a valley.", "The sums count the calculated bands' states within 1.2 eV of the band edges, with BoltzTraP2's limit on the Fermi function's argument (fd._FD_XMAX) set to 60. For the second set, our script finds the mean squared velocity at each energy in bins of 0.005 meV, on up to eight randomly shifted k-meshes.", "BoltzTraP2 interpolated the bands from 2,038 k-points that symmetry leaves distinct, and misses further points near the edges by about 1 meV. The crystal's lattice planes lie up to 8.7 Å apart, so each k-point near a band edge was put on a line of 16 across the zone, at right angles to those planes. As a check, the sums were repeated with lines of half as many, and with a Fourier series that is smoother from one line to the next, each time with other random shifts. That changes the given tables of Seebeck coefficients and conductivities by 4% or less, with a coefficient's size taken as at least 86 μV/K and at most 500. Any that it changes by over 5%, or doesn't give, is null, as is an axis's coefficient wherever its conductivity is. So is any mass or power factor that rests on one, or itself changes by over 10%, or whose best doping isn't settled.", "The undoped values hang on the gap, and the coefficient above all on the assumption that electrons and holes have the same relaxation time. At 900 K they hold only for a perfect crystal, since a real one's defects can outnumber so few carriers. At 300 and 600 K so few carriers cross the gap that they aren't given.", "A Seebeck coefficient is also null where the Fermi level would lie over 0.5 eV beyond the gap, which wasn't calculated.", "The highest power factor is sought among the dopings of 10¹⁷ to 10²¹ per cm³ that give the coefficient the carriers' own sign, and leave the Fermi level within 0.5 eV of the gap. At 300, 600 and 900 K it is still rising at one of those limits. At 300 and 600 K its coefficient is under 100 μV/K in size, so the carriers' own conduction of heat would leave a poor thermoelectric."]}, "run_times": {"this_property": ["r²SCAN single point, 2 runs (10 atoms): 10 s (60 k-points) and 19 s (180 k-points) on 4 vCPUs (AMD EPYC).", "r²SCAN single point with band energies, 2 runs (10 atoms, 60 k-points): 9 s (bands at 5 k-points) and 17 s (bands at 87 k-points) on 4 vCPUs (AMD EPYC).", "r²SCAN+SOC single point with band energies, 5 runs (10 atoms, 60 k-points): from 9 s (bands at 15 k-points) to 29 s (bands at 109 k-points) on 16 vCPUs (AMD EPYC), summing to 82 s.", "Gaussian-process model of a hybrid's correction to the bands, 3 runs: 1 s each on 4 vCPUs (AMD EPYC), summing to 3 s.", "HSE06+SOC single point with band energies, 2 runs (10 atoms, 24 k-points, light settings): 65 s (bands at 12 k-points) and 66 s (bands at 18 k-points) on 16 vCPUs (AMD EPYC).", "r²SCAN+SOC single point with band energies, 14 runs (10 atoms, 60 k-points): from 23 s to 94 s (both of those: bands at 132 k-points) on 16 vCPUs, summing to 10 min.", "BoltzTraP2, band interpolation and Boltzmann transport, 3 runs (10 atoms, 8 bands): from 15 s (1,030 irreducible k-points) to 31 s (2,038 irreducible k-points) on 4 vCPUs (AMD EPYC), summing to 69 s.", "BoltzTraP2, band interpolation and search for valleys (10 atoms, 8 bands, 191 irreducible k-points): 4 s on 4 vCPUs (AMD EPYC).", "Together these used 3.7 vCPU-hours."]}}